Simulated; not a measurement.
{"step": "Ta(NH2)(HI)I2* → Ta(NH2)I2* + HI*", "face": "ε-TaN(10-11)", "about": "Part of a network of reactions for the thermal atomic layer deposition of TaN on itself. The slab was cut from the crystal at rev-vdW-DF2's lattice (a = 5.210, c = 2.913 Å), and is 9.2 Å thick, with its lowest 58% of atoms held and N outermost. In rev-vdW-DF2 it had the lowest surface energy of 12 endings with the film's own formula, of 4 low-index faces that aren't polar, each in its smallest cell. In rev-vdW-DF2's tests of this slab with Cl, CO and an adatom, a finer k-mesh than the energies' moved an energy of adsorption by up to 0.02 eV (0.7%), a wider cell (where the site was the same) by 0.006 eV (0.3%), and more held layers by 0.03 eV (1.1%), where the percentages are of those energies' mean size. Vibrations are taken on a rigid slab, so by the reduced mass the stretch of a bond to one of its N, other than H's, can be a quarter or more too low. The film is taken to be this form of the crystal, though it may grow in another, or be amorphous.", "method": "Plane-wave PAW DFT in our DFT code. rev-vdW-DF2 made the structures and vibrations, from starts that learned potentials proposed, and r²SCAN+rVV10, optB88-vdW and RPBE are single points on those structures. optB88-vdW is close kin to rev-vdW-DF2, so their agreement shows little, and RPBE has no dispersion, so it binds large fragments too weakly. A star marks what is adsorbed. Each fragment is alone in its cell on a clean face, where a film that grows is crowded and rough. Energies are electronic, with no zero-point energy unless they say so. The slab is Ta48N48, with its lowest 56 atoms held, in a cell of 1.12 nm² by 25 Å, with a dipole correction. Its k-mesh is 2×2 shifted for structures and 3×3 shifted for energies, which are extrapolated from a Gaussian smearing of 0.2 eV. Each energy had a search for lower electronic states. rev-vdW-DF2's also tested for a magnet, and the other methods have spin only where it found one. Wavenumbers are with the slab held still, so by the reduced mass the stretch of a bond to one of its atoms is too low, by up to about half where that atom is much the lighter. Reactants and products are each at their lowest found, and apart, from runs that aren't among those timed here. Atoms count as bonded within 1.22 times the sum of their covalent radii plus 0.1 Å, and hollows of different stacking aren't told apart.", "search": "The learned potential PET-MAD began 18 scans and 40 guesses with the bonds half made, and refined the lowest, which it also tried at 24 other places. Another learned potential climbed from 32 copies of the lowest tops. DFT tried 3 of the lowest paths, and a lower one may exist. Moves between sites and conformers are taken to be faster than the step. One calculator jumped between all these structures, which is the likely cause of any warning on its trajectory's energy.", "known_errors": ["Against 15 barriers of small molecules on Ru, Rh, Ir and NiAl, derived from measurements (three are those of functionals that match molecular beams, one of them RPBE), the mean absolute error was 0.41 eV (46% of the mean size) in rev-vdW-DF2, 0.50 (55%) in r²SCAN+rVV10, 0.35 (39%) in optB88-vdW and 0.16 (18%) in RPBE. On average rev-vdW-DF2 put the 7 from the gas 0.56 eV (77%) too low, the 5 splittings on the surface 0.29 eV (31%) too low and the 3 recombinations 0.28 eV (22%) too high. In rev-vdW-DF2, 29 differences between them of over 0.2 eV (0.87 on average) were 58% off, and 86% had the right sign. So rev-vdW-DF2 missed our pass mark (0.2 eV and 25%, with differences under 50% off and 85% right in sign). RPBE met it. Trends between faces are barely tested. No measured case had a halogen, a precursor or a large ligand, or was on Mo or a silicide.", "In all 26 whole reactions that were checked against tabulated enthalpies (of metal halides, carbonyls and RuO₄), all four methods put the way from the gaseous precursor to the film too far uphill, by a mean 1.6 to 1.9 eV a molecule (47% to 57% of the mean size). Their spread doesn't show this error, and how it's shared among the steps is unknown.", "A random 162 steps were searched again on PET-MAD alone, about three times as hard and from another seed. In rev-vdW-DF2 its top was over 0.1 eV lower (about 14% of a typical barrier) in 24, and that much higher in 11. Only 10 of the lower ones were converged saddles that lead to the products, and those were at most 0.5 eV lower.", "As a test of the program alone, VASP made r²SCAN+rVV10 single points on the same structures for 1099 steps of smaller fragments without spin. Its barriers differed from our DFT code's by a mean 0.004 eV (0.6% of their mean size), and by at most 0.03."], "outcome": "The top is a saddle that was converged on DFT's forces, with a negative curvature along its mode. DFT relaxations from its two sides gave the structures before and after it. Those could stop at 0.05 eV/Å, so either may be a shelf and no true minimum. The saddle's mode hardly changes the reacting Ta–I distance, so it's mainly another motion, such as a turn, a slide or an approach to the slab.", "top_above_the_reactants_eV": {"rev-vdW-DF2": 0.07, "r²SCAN+rVV10": 0.08, "optB88-vdW": 0.07, "RPBE": 0.11, "range": "0.04 eV, of values near zero (0.01 eV without RPBE)"}, "reaction_energy_eV": {"rev-vdW-DF2": -0.61, "r²SCAN+rVV10": -0.64, "optB88-vdW": -0.63, "RPBE": -0.67, "range": "0.06 eV, 9% of their mean size (0.03 eV without RPBE)", "signs": "agree"}, "rates": {"about": "By transition-state theory, at kT/h over the highest in free energy of the top and the two sides, with no tunnelling, diffusion or count of equivalent paths. Where two fragments meet, a constant is per site, and is to be multiplied by both coverages. The adsorbate's atoms vibrate harmonically on a rigid slab, with imaginary modes and those under 50 cm⁻¹ raised to that, which understates the entropy of what is loosely bound.", "°C": [200, 300, 400], "forward": {"rev-vdW-DF2_zero_point_change_to_the_top_eV": -0.03, "rev-vdW-DF2_prefactor_over_the_top_at_300_°C_per_s": "4.8e+12", "log10_rate_constant_per_s": {"rev-vdW-DF2": [12.2, 12.3, 12.4], "r²SCAN+rVV10": [12.1, 12.2, 12.3], "optB88-vdW": [12.2, 12.3, 12.4], "RPBE": [11.7, 11.9, 12.0], "range": [0.5, 0.4, 0.4], "range_without_RPBE": [0.1, 0.1, 0.1]}}, "backward": {"rev-vdW-DF2_zero_point_change_to_the_top_eV": 0.0, "rev-vdW-DF2_prefactor_over_the_top_at_300_°C_per_s": "3.9e+12", "log10_rate_constant_per_s": {"rev-vdW-DF2": [5.4, 6.6, 7.5], "r²SCAN+rVV10": [4.9, 6.3, 7.2], "optB88-vdW": [5.1, 6.5, 7.4], "RPBE": [4.2, 5.7, 6.7], "range": [1.2, 0.9, 0.8], "range_without_RPBE": [0.5, 0.3, 0.3]}}}, "in_rev-vdW-DF2": {"apart": {"Ta(NH2)(HI)I2*": "Ta to 1 N and 4 Ta; I to 1 Ta (×2); N to 1 Ta", "Ta(NH2)I2*": "Ta to 1 N and 4 Ta; I to 1 Ta; N to 1 Ta", "HI*": "I to 2 Ta"}, "along_the_path": {"before": {"eV_against_the_top_on_the_structures_mesh": -0.07, "parting_Ta1–I2_Å": 2.91, "bonded": "Ta to 1 N and 4 Ta; I to 1 Ta (×2); N to 1 Ta"}, "top": {"eV_against_the_top_on_the_structures_mesh": 0.0, "parting_Ta1–I2_Å": 2.94, "bonded": "Ta to 1 N and 4 Ta; I to 1 Ta (×2); N to 1 Ta"}, "after": {"eV_against_the_top_on_the_structures_mesh": -2.36, "parting_Ta1–I2_Å": 4.56, "bonded": "Ta to 1 N and 4 Ta; I to 2 Ta; H to 3 Ta; I to 1 Ta (×2); N to 1 Ta"}}, "at_the_top": {"bonds_to_the_slab_Å": {"Ta1–N(s)": [2.14], "Ta1–Ta(s)": [2.81, 2.9, 3.11, 3.4], "I4–Ta(s)": [2.92], "I5–Ta(s)": [2.85], "N6–Ta(s)": [2.2]}, "own_bonds_Å": {"Ta1–I2": 2.94, "I2–H3": 1.69, "Ta1–I4": 2.95, "Ta1–I5": 2.96, "Ta1–N6": 2.15, "N6–H7": 1.03, "N6–H8": 1.02}, "bader_charge_e": -0.45, "bader_charges_e": {"Ta1": 1.14, "I2": 0.02, "H3": -0.05, "I4": -0.51, "I5": -0.51, "N6": -1.26, "H7": 0.37, "H8": 0.37}, "work_function_eV": {"clean": 4.28, "with_it": 4.1}, "d_band_centre_of_the_bonded_atoms_when_clean_eV": 0.9, "largest_move_of_a_slab_atom_Å": 0.26, "wavenumbers_cm-1": "209i 35 45 48 52 64 74 80 100 117 119 129 151 266 398 467 487 662 773 778 1506 1649 3319 3401", "structure_Å": "Ta1 0.00 0.00 1.32; I2 2.59 0.63 2.56; H3 2.80 2.24 2.07; I4 -0.38 -2.74 2.35; I5 -0.68 2.68 2.36; N6 -2.14 -0.12 1.48; H7 -2.55 -1.04 1.71; H8 -2.61 0.59 2.04; Ta(s) 0.98 0.38 -1.29; Ta(s) -2.38 0.30 -0.67; Ta(s) -0.28 2.88 -0.46; Ta(s) -0.31 -2.22 -0.53; N(s) 1.36 -1.16 0.14"}}, "notes": ["Past the top further bonds part, to give Ta(NH2)I2* + H* + I*, so the path doesn't end at the equation's products, and any backward rate follows only from detailed balance."], "run_times": ["a search for a fragment's poses with the learned potential PET-MAD (104 atoms): 1,029 s on 16 vCPUs (Intel Xeon).", "a search for a step's saddles with the learned potential PET-MAD (104 atoms): 1,842 s on 16 vCPUs (Intel Xeon).", "rev-vdW-DF2 search for a saddle and its ends in our DFT code, with the learned potential PET-MAD choosing the steps, 2 runs (104 atoms): 941 to 2,113 s each on 16 vCPUs (AMD EPYC).", "rev-vdW-DF2 relaxation of a slab in our DFT code (96 atoms): 72 s on 16 vCPUs (AMD EPYC).", "rev-vdW-DF2 single point on a slab in our DFT code, with a search for lower electronic states, 3 runs (96 to 104 atoms): 51 to 1,092 s each on 16 vCPUs (Intel Xeon).", "r²SCAN+rVV10 single point on a slab in our DFT code, with a search for lower electronic states, 2 runs (96 to 104 atoms): 355 to 514 s each on 16 vCPUs (AMD EPYC, Intel Xeon).", "optB88-vdW single point on a slab in our DFT code, with a search for lower electronic states, 2 runs (96 to 104 atoms): 78 to 193 s each on 16 vCPUs (AMD EPYC, Intel Xeon).", "RPBE single point on a slab in our DFT code, with a search for lower electronic states, 2 runs (96 to 104 atoms): 89 to 153 s each on 16 vCPUs (AMD EPYC, Intel Xeon).", "searches for saddles and their ends with a learned potential, and not DFT (104 atoms): 49 s on one shared H100.", "rev-vdW-DF2 force constants of an adsorbate by finite differences in our DFT code, 2 runs (104 atoms): 590 to 747 s each on 16 vCPUs (AMD EPYC, Intel Xeon)."]}